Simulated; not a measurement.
{"step": "SiH3Br* → SiH3* + Br*", "face": "Mo₅Si₃(110)", "about": "Part of a network of reactions for the thermal atomic layer deposition of Mo5Si3 on itself. The slab was cut from the crystal at rev-vdW-DF2's lattice (a = 9.661, c = 4.905 Å), and is 6.8 Å thick, with its lowest 39% of atoms held and Si outermost. In rev-vdW-DF2 it had the lowest surface energy of 18 endings of 3 low-index faces that aren't polar, each in its smallest cell, at chemical potentials midway between those of the film's equilibria with its two neighbouring solids. In rev-vdW-DF2's tests of this slab with Cl, CO and an adatom, a finer k-mesh than the energies' moved an energy of adsorption by up to 0.01 eV (0.7%), a wider cell (where the site was the same) by 0.010 eV (0.5%), and more held layers by 0.11 eV (5.8%), where the percentages are of those energies' mean size.", "method": "Plane-wave PAW DFT in our DFT code. rev-vdW-DF2 made the structures and vibrations, from starts that learned potentials proposed, and r²SCAN+rVV10, optB88-vdW and RPBE are single points on those structures. optB88-vdW is close kin to rev-vdW-DF2, so their agreement shows little, and RPBE has no dispersion, so it binds large fragments too weakly. A star marks what is adsorbed. Each fragment is alone in its cell on a clean face, where a film that grows is crowded and rough. Energies are electronic, with no zero-point energy unless they say so. The slab is Mo30Si24, with its lowest 21 atoms held, in a cell of 1.01 nm² by 22.5 Å, with a dipole correction. Its k-mesh is 2×2 shifted for structures and 3×3 for energies, which are extrapolated from a Gaussian smearing of 0.2 eV. Each energy had a search for lower electronic states. rev-vdW-DF2's also tested for a magnet, and the other methods have spin only where it found one. Wavenumbers are with the slab held still, so by the reduced mass the stretch of a bond to one of its atoms is too low, by up to about half where that atom is much the lighter. Reactants and products are each at their lowest found, and apart, from runs that aren't among those timed here. For a metal complex that any cycle doses, a whole silane, H2, O2, O3 and N2O, that is only among the forms in which it lands from the gas. Free molecules and solids were relaxed in rev-vdW-DF2 too, in cells and meshes of their own, and each method has one cutoff for them and the slab. Atoms count as bonded within 1.22 times the sum of their covalent radii plus 0.1 Å, and hollows of different stacking aren't told apart.", "search": "The learned potential PET-MAD began 18 scans and 40 guesses with the bonds half made, and refined the lowest, which it also tried at 24 other places. Another learned potential climbed from 32 copies of the lowest tops. DFT tried 3 of the lowest paths, and a lower one may exist. Moves between sites and conformers are taken to be faster than the step. One calculator jumped between all these structures, which is the likely cause of any warning on its trajectory's energy.", "known_errors": ["Against 15 barriers of small molecules on Ru, Rh, Ir and NiAl, derived from measurements (three are those of functionals that match molecular beams, one of them RPBE), the mean absolute error was 0.41 eV (46% of the mean size) in rev-vdW-DF2, 0.50 (55%) in r²SCAN+rVV10, 0.35 (39%) in optB88-vdW and 0.16 (18%) in RPBE. On average rev-vdW-DF2 put the 7 from the gas 0.56 eV (77%) too low, the 5 splittings on the surface 0.29 eV (31%) too low and the 3 recombinations 0.28 eV (22%) too high. In rev-vdW-DF2, 29 differences between them of over 0.2 eV (0.87 on average) were 58% off, and 86% had the right sign. So rev-vdW-DF2 missed our pass mark (0.2 eV and 25%, with differences under 50% off and 85% right in sign). RPBE met it. Trends between faces are barely tested. No measured case had a halogen, a precursor or a large ligand, or was on Mo or a silicide.", "A random 162 steps were searched again on PET-MAD alone, about three times as hard and from another seed. In rev-vdW-DF2 its top was over 0.1 eV lower (about 14% of a typical barrier) in 24, and that much higher in 11. Only 10 of the lower ones were converged saddles that lead to the products, and those were at most 0.5 eV lower.", "As a test of the program alone, VASP made r²SCAN+rVV10 single points on the same structures for 1099 steps of smaller fragments without spin. Its barriers differed from our DFT code's by a mean 0.004 eV (0.6% of their mean size), and by at most 0.03."], "outcome": "The top is a saddle that was converged on DFT's forces, with a negative curvature along its mode. DFT relaxations from its two sides gave the structures before and after it. Those could stop at 0.05 eV/Å, so either may be a shelf and no true minimum.", "top_above_the_reactants_eV": {"rev-vdW-DF2": 0.53, "r²SCAN+rVV10": 0.65, "optB88-vdW": 0.49, "RPBE": 0.67, "range": "0.18 eV, 31% of their mean size (0.16 eV without RPBE)"}, "top_above_the_free_molecule_eV": {"rev-vdW-DF2": -0.82, "r²SCAN+rVV10": -0.83, "optB88-vdW": -0.74, "RPBE": 0.11, "range": "0.94 eV, 150% of their mean size (0.09 eV without RPBE)", "signs": "differ, but only by RPBE's"}, "reaction_energy_eV": {"rev-vdW-DF2": -1.02, "r²SCAN+rVV10": -1.0, "optB88-vdW": -1.09, "RPBE": -0.88, "range": "0.21 eV, 21% of their mean size (0.09 eV without RPBE)", "signs": "agree"}, "rates": {"about": "By transition-state theory, at kT/h over the highest in free energy of the top and the two sides, with no tunnelling, diffusion or count of equivalent paths. Where two fragments meet, a constant is per site, and is to be multiplied by both coverages. The adsorbate's atoms vibrate harmonically on a rigid slab, with imaginary modes and those under 50 cm⁻¹ raised to that, which understates the entropy of what is loosely bound.", "°C": [200, 300, 400], "forward": {"rev-vdW-DF2_zero_point_change_to_the_top_eV": 0.01, "rev-vdW-DF2_prefactor_over_the_top_at_300_°C_per_s": "3.1e+12", "log10_rate_constant_per_s": {"rev-vdW-DF2": [6.8, 7.8, 8.5], "r²SCAN+rVV10": [5.5, 6.8, 7.6], "optB88-vdW": [7.1, 8.1, 8.8], "RPBE": [5.3, 6.6, 7.5], "range": [1.8, 1.5, 1.3], "range_without_RPBE": [1.6, 1.3, 1.2]}}, "backward": {"rev-vdW-DF2_zero_point_change_to_the_top_eV": -0.02, "rev-vdW-DF2_prefactor_over_the_top_at_300_°C_per_s": "3.5e+12", "log10_rate_constant_per_s": {"rev-vdW-DF2": [-3.8, -0.9, 1.1], "r²SCAN+rVV10": [-4.8, -1.8, 0.4], "optB88-vdW": [-4.2, -1.3, 0.8], "RPBE": [-3.8, -0.9, 1.1], "range": [1.0, 0.9, 0.7], "range_without_RPBE": [1.0, 0.9, 0.7]}}, "from_the_gas": {"about": "Of an ideal gas that is trapped at every collision, and then either leaves or takes this step, on 15 sites a nm².", "collisions_per_site_and_s_at_10_Pa": [7700.0, 7000.0, 6400.0], "log10_chance_per_collision": {"rev-vdW-DF2": [0.0, 0.0, 0.0], "r²SCAN+rVV10": [0.0, 0.0, 0.0], "optB88-vdW": [0.0, 0.0, 0.0], "RPBE": [-5.7, -5.4, -5.1], "range": [5.7, 5.4, 5.1], "range_without_RPBE": [0.0, 0.0, 0.0]}}}, "in_rev-vdW-DF2": {"apart": {"SiH3Br*": "Si to 2 Mo; H to 1 Mo (×2)", "Br*": "Br to 2 Mo", "SiH3*": "Si to 2 Mo; H to 1 Mo"}, "along_the_path": {"before": {"eV_against_the_top_on_the_structures_mesh": -0.09, "parting_Si1–Br5_Å": 2.43, "bonded": "Si to 1 Mo and 1 Si; H to 1 Mo; Br to 1 Mo"}, "top": {"eV_against_the_top_on_the_structures_mesh": 0.0, "parting_Si1–Br5_Å": 2.89, "bonded": "Si to 1 Mo and 1 Si; H to 1 Mo; Br to 1 Mo"}, "after": {"eV_against_the_top_on_the_structures_mesh": -0.11, "parting_Si1–Br5_Å": 3.75, "bonded": "Si to 1 Mo and 1 Si; H to 1 Mo; Br to 1 Mo and 1 Si"}}, "at_the_top": {"bonds_to_the_slab_Å": {"Si1–Si(s)": [2.4], "Si1–Mo(s)": [2.63], "H2–Mo(s)": [1.78], "Br5–Mo(s)": [2.71]}, "own_bonds_Å": {"Si1–H2": 1.68, "Si1–H3": 1.49, "Si1–H4": 1.49, "Si1–Br5": 2.89}, "bader_charge_e": -0.38, "bader_charges_e": {"Si1": 1.88, "H2": -0.51, "H3": -0.62, "H4": -0.63, "Br5": -0.5}, "work_function_eV": {"clean": 4.92, "with_it": 4.99}, "d_band_centre_of_the_bonded_atoms_when_clean_eV": -0.32, "largest_move_of_a_slab_atom_Å": 0.2, "wavenumbers_cm-1": "99i 37 108 127 143 276 469 494 575 627 868 1164 1621 2110 2170", "structure_Å": "Si1 0.00 0.00 1.53; H2 1.42 -0.46 0.77; H3 0.30 -0.78 2.76; H4 -0.65 1.32 1.81; Br5 2.36 1.64 1.86; Mo(s) 0.85 -0.47 -0.91; Si(s) -1.53 -1.18 0.10; Mo(s) 2.72 1.61 -0.83"}}, "doubts": ["Some of these results are doubtful; see the notes after them."], "notes_on_the_results": {"doubts": ["On PET-MAD the molecule broke as it landed in 11 of 40 tries, so it probably also has a faster way to split than this one."]}, "run_times": ["a search for a fragment's poses with the learned potential PET-MAD (59 atoms): 177 s on 16 vCPUs (AMD EPYC).", "a search for a step's saddles with the learned potential PET-MAD (59 atoms): 682 s on 16 vCPUs (AMD EPYC).", "rev-vdW-DF2 search for a saddle and its ends in our DFT code, with the learned potential PET-MAD choosing the steps, 2 runs (59 atoms): 267 to 1,292 s each on 16 vCPUs (AMD EPYC, Intel Xeon).", "rev-vdW-DF2 relaxation of a slab in our DFT code (54 atoms): 20 s on 16 vCPUs (AMD EPYC).", "rev-vdW-DF2 single point on a slab in our DFT code, with a search for lower electronic states, 3 runs (54 to 59 atoms): 14 to 457 s each on 16 vCPUs (AMD EPYC, Intel Xeon).", "r²SCAN+rVV10 single point on a slab in our DFT code, with a search for lower electronic states, 2 runs (54 to 59 atoms): 80 to 105 s each on 16 vCPUs (AMD EPYC, Intel Xeon).", "optB88-vdW single point on a slab in our DFT code, with a search for lower electronic states, 2 runs (54 to 59 atoms): 19 to 40 s each on 16 vCPUs (AMD EPYC, Intel Xeon).", "RPBE single point on a slab in our DFT code, with a search for lower electronic states, 2 runs (54 to 59 atoms): 16 to 21 s each on 16 vCPUs (AMD EPYC).", "searches for saddles and their ends with a learned potential, and not DFT (59 atoms): 22 s on one shared H100.", "rev-vdW-DF2 force constants of an adsorbate by finite differences in our DFT code (59 atoms): 244 s on 16 vCPUs (AMD EPYC)."]}